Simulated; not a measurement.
{"formula": "Co2Ni5Pd2", "space_group": "C2/m", "property": "magnetic ground state among collinear orders", "method": {"name": "r²SCAN", "program": "dft", "known_error": "On metals of V to Ni other than oxides and halides in our tests, it told rightly whether a magnet has a net moment or is an antiferromagnet in 82 of 96, made strong magnets' net moments 14% too large on average, and gave moments to 13 of 22 that have no magnetic order. Its competing phases and elements may have used any of our builds. Put on one zero, their energies agreed within 0.13 meV per atom in nine of ten, but about one magnetic run in fifty ended in another state."}, "notes": ["The moments are spins alone, and a site's is that within a sphere whose radius is about 0.4 of its atom's shortest bond.", "A label such as Ni1 counts that element's sites, in the structure's order.", "Moments that are too large can reverse the polarisation's sign, as they do in iron.", "r²SCAN puts the magnetic metals Cr, Fe and Co too low in energy beside many of their compounds, so one that has been made can seem unstable, most of all where that element is among its competing phases.", "In our tests r²SCAN made most magnetic metals' net moments too large, a few by over half. A weak moment can be several times too large, and even a large one may not be real."], "caution": "Some of these results are doubtful; see the notes after them.", "structure": {"cell": {"a": 10.895, "b": 3.586, "c": 5.656, "beta": 108.46}, "sites": [["Co", "4i", 0.2247, 0, 0.3325], ["Ni", "2a", 0, 0, 0], ["Ni", "4i", 0.1196, 0, 0.675], ["Ni", "4i", 0.3282, 0, 0.0019], ["Pd", "4i", 0.4428, 0, 0.6724]], "relaxed_in": "r²SCAN", "starting_structure": "a calculated one from the Alexandria database"}, "values": {"magnetic_order": "ferromagnetic", "kind_of_order_is_decided_in_this_method": true, "net_moment_μB_per_formula_unit": 8.28, "magnetisation_T": 0.92, "site_moments_μB": {"Co": 2.1, "Ni1": 0.86, "Ni2": 0.81, "Ni3": 0.85, "Pd": 0.28}, "spin_polarisation_at_fermi_level_percent": -70, "list_of_orders": [{"order": "parallel spins", "energy_meV_per_magnetic_atom": 0}, {"order": "spins opposed in none of the Ni2–Ni3 pairs at 2.43 Å, all of the Ni3–Ni3 pairs at 2.47 Å, all of the Co–Ni3 pairs at 2.47 Å, none of the Co–Co pairs at 2.54 Å and none of the Ni3–Ni3 pairs at 3.75 Å (0.4 to 0.7 μB on Ni)", "energy_meV_per_magnetic_atom": 85}, {"order": "spins opposed in none of the Ni2–Ni3 pairs at 2.43 Å, none of the Ni3–Ni3 pairs at 2.47 Å, none of the Co–Ni3 pairs at 2.47 Å, all of the Co–Co pairs at 2.54 Å and none of the Ni3–Ni3 pairs at 3.75 Å", "energy_meV_per_magnetic_atom": 100}, {"order": "spins opposed in all of the Ni2–Ni3 pairs at 2.43 Å, half of the Ni3–Ni3 pairs at 2.47 Å, none of the Co–Ni3 pairs at 2.47 Å, half of the Co–Co pairs at 2.54 Å and all of the Ni3–Ni3 pairs at 3.75 Å (0.3 to 0.7 μB on Ni)", "energy_meV_per_magnetic_atom": 133}]}, "ground_state": {"method": "r²SCAN", "program": "dft", "energy_above_hull_meV_per_atom": 51}, "notes_on_the_results": {"notes": ["By their coarse meshes of k-points, the list's energies can be several meV off.", "The polarisation is averaged over about 0.1 eV, and is negative since it favours the minority spin.", "This is the lowest state found from 36 collinear starts. The list's distances and energies, per Co or Ni atom, are from rougher runs with fewer k-points, on the structure relaxed from parallel spins. With the two compared states relaxed and with the full k-points, the best other state lies 81 meV per Co or Ni atom higher. The list leaves out further states, from +107 up."]}}